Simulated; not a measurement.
{"formula": "Fe2VGe", "space_group": "Fm-3m", "property": "orbital make-up of the electronic states", "method": {"name": "r²SCAN, with Löwdin's projections of the states", "program": "our DFT code", "known_error": "In our tests on 61 crystals, our DFT code and VASP agreed within 0.05 eV on a centre and 1 point on a share nine times in ten, but another choice of orbitals often changes a share by 10 to 60% of itself, and typically moves a centre by 0.1 eV, or by 0.3 for an early metal's d and 0.7 for a metal's p."}, "notes": ["Our DFT code projects the states on free atoms' orbitals, made orthogonal by Löwdin's method, and our own script averages over energy, so counts and shares are approximate.", "A shell's centre is the mean energy of the middle 80% of its filled states, over all its element's atoms, and its marks are the means around their 10% and 90% points. Its count includes its share of the bonds, so a formally empty shell has one too.", "Energies are from the Fermi level, and states are counted down to −12 eV, or −17 for V 3d, Ge 4s and Ge 4p. A shell may have gaps between its marks, so its centre is a mean and needn't be a level. Weight in a distant band can pull a mark far out, and the centre too.", "Densities of states are of both spins, and are converged to about 5%, except beside narrow peaks and in dips. Those at the Fermi level are averaged over about 0.1 eV, so beside a steep edge they take in its tail.", "The rest of the states lies in shells that aren't named, such as most elements' outer s, or in no orbital, as between the atoms. Most metals' empty p shells aren't projected on, so their neighbours' counts and shares take in part of that weight.", "The remaining notes are on the crystal's structure and ground state.", "r²SCAN puts the magnetic metals Cr, Fe and Co too low in energy beside many of their compounds, so one that has been made can seem unstable, most of all where that element is among its competing phases.", "r²SCAN can give a metal moments that are too large, or that the real one lacks, and can choose the wrong order."], "caution": "The crystal's structure or ground state is in some doubt; see the notes after the results.", "values": {"filled_shells": {"Fe 3d": {"electrons_per_atom": 7.0, "centre_eV": -2.42, "lower_mark_eV": -4.6, "upper_mark_eV": -0.8}, "V 3d": {"electrons_per_atom": 4.0, "centre_eV": -2.6, "lower_mark_eV": -5.2, "upper_mark_eV": -1.1}, "Ge 4s": {"electrons_per_atom": 1.4, "centre_eV": -10.56, "lower_mark_eV": -11.6, "upper_mark_eV": -7.0}, "Ge 4p": {"electrons_per_atom": 3.3, "centre_eV": -4.86, "lower_mark_eV": -6.7, "upper_mark_eV": -2.2}}, "states_at_the_fermi_level_per_eV_per_atom": 0.34, "mean_states_per_eV_per_atom_in_ranges_from_the_fermi_level": {"−1.5 to 0 eV": 0.85, "−0.3 to 0 eV": 0.37, "0 to 0.3 eV": 0.46, "0 to 1.5 eV": 1.03}, "shares_at_the_fermi_level_percent": {"Fe 3d": 59, "V 3d": 26, "Ge 4p": 7, "Ge 4s": 1, "the rest": 7}, "states_at_the_fermi_level_per_eV_per_atom_of_its_element": {"Fe 3d": 0.4, "V 3d": 0.35, "Ge 4s": 0.008, "Ge 4p": 0.1}}, "structure": {"cell": {"a": 5.75}, "sites": [["Fe", "8c", 0.25, 0.25, 0.25], ["V", "4a", 0, 0, 0], ["Ge", "4b", 0.5, 0.5, 0.5]], "relaxed_in": "r²SCAN", "starting_structure": "a calculated one from the Open Quantum Materials Database"}, "ground_state": {"method": "r²SCAN", "program": "our DFT code", "energy_above_hull_meV_per_atom": 62, "magnetic_order": "antiferromagnetic"}, "notes_on_the_results": {"notes": ["Within 1.5 eV of the Fermi level the density of states, per eV and atom and averaged over about 0.1 eV, is highest (2.37) at the upper end of that range. Within 1.5 eV of the Fermi level it is lowest (0.32) at −0.05 eV.", "The remaining notes are on the crystal's structure and ground state.", "In its magnetic order, a distortion strains the crystal by up to 2.6%, which is averaged out in the structure that is given."]}, "run_times": {"this_property": ["Our DFT code, r²SCAN single point with density of states (8 atoms, 567 k-points, 3,072-point k-mesh for the density of states, spin-polarised): 36 s on 16 vCPUs (AMD EPYC)."]}}